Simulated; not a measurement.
{"series": "Ir through monolayer 1H-MoS₂ with one S vacancy in the upper face, under biaxial tension", "what_changes": "the strain", "about": "These values are gathered from the members' own records, and the series may have further members that aren't given here. A pair of members is compared in the methods that have both. The methods disagree on it if two put it in opposite orders, each by more than any stated margin, and it's otherwise too close to tell if one is within that margin. Signs are counted likewise. A percentage is null where the mean size is within the margin. Agreement between methods doesn't show that they're right.", "quantities": [{"quantity": "the barrier for one neutral atom to pass through, from where it lands on the upper face (0 where it falls into the opening; a low one can hide a deep trap, as it leaves out the energy to get away), in eV", "methods_and_checks": ["Plane-wave PAW DFT in our DFT code, on a neutral, free-standing sheet. r²SCAN+rVV10 (in TaS₂ and NbS₂, rev-vdW-DF2) relaxed the minima and paths, which the learned potential PET-MAD-S 1.6 proposed, and the other functionals are single points at its structures. The barriers are unchecked, as we found no measured one for a metal's passage through a known opening. Against related measurements, mostly on supported sheets or bulk crystals, r²SCAN+rVV10 missed two of our marks. Taking a top under the free atom's energy plus 0.3 eV as passable, it gave 4 of 5 reported outcomes (3 of them inferred with DFT's help), but not the only one that was blocked, Au at bilayer silica. For K on graphene it gave a binding 46% (0.46 eV) stronger, and a height just over 7% lower, than those on graphite, against marks of 25% and 7%. It met our marks on 6 bond lengths in graphene's holes (1.2% off on average; 4 are EXAFS fits of N-doped carbon powders) and on adatoms' sites and magnetism (5 of 6 right, but not Co's site). The search can miss a lower path or minimum. A second one, with other random starts and twice the effort, moved 5 of 58 random cases' barriers by over 0.1 eV: one down by 0.4 eV (53%), and four up by 8 to 14%. Another learned potential led DFT to a barrier over 0.1 eV lower in 2 of 27 (by 4 to 5%), and to such a deeper minimum in 1 of 28 (by 7% of its binding). Cells about twice as large moved 10 barriers by 0.05 eV on average (1.5% of their mean, but 45% of the smallest), and their binding energies by up to 7%, though the cases that depend most on the k-mesh weren't among them. In 4 cases VASP, on the same structures, differed by up to 0.02 eV in the barrier (at most 8%) and up to 0.13 eV in the binding energy (29% of that one)."], "members": [{"member": "0%", "r²SCAN+rVV10": 4.27, "HSE06+rVV10": 3.98, "rev-vdW-DF2": 4.23, "RPBE": 4.36}, {"member": "2%", "note": "On the way from below the atom meets a trap, out of which it has to climb about 1.2 eV in r²SCAN+rVV10, more than the barrier from that side.", "r²SCAN+rVV10": 3.2, "HSE06+rVV10": 2.72, "rev-vdW-DF2": 3.25, "RPBE": 3.38}, {"member": "4%", "note": "In r²SCAN+rVV10 the opening holds the atom 2.5 eV more tightly than the perfect sheet does, so getting away costs more than passing.", "r²SCAN+rVV10": 2.29, "HSE06+rVV10": 1.66, "rev-vdW-DF2": 2.44, "RPBE": 2.62}, {"member": "6%", "r²SCAN+rVV10": 1.1, "HSE06+rVV10": 0.26, "rev-vdW-DF2": 1.44, "RPBE": 1.53}], "agreement": {"margin": 0.1, "all methods": {"on_each_member's_sign": {"agree": 4, "disagree": 0}, "on_each_pair's_order": {"agree": 6, "disagree": 0}}, "HSE06+rVV10 against r²SCAN+rVV10": {"on_each_member's_sign": {"agree": 4, "disagree": 0}, "on_each_pair's_order": {"agree": 6, "disagree": 0}, "mean_difference": -0.56, "mean_absolute_difference_as_percent_of_the_mean_size": 20.6, "mean_absolute_difference_in_changes_between_members_as_percent_of_their_mean_size": 17.3}, "rev-vdW-DF2 against r²SCAN+rVV10": {"on_each_member's_sign": {"agree": 4, "disagree": 0}, "on_each_pair's_order": {"agree": 6, "disagree": 0}, "mean_difference": 0.125, "mean_absolute_difference_as_percent_of_the_mean_size": 5.3, "mean_absolute_difference_in_changes_between_members_as_percent_of_their_mean_size": 11.9}, "RPBE against r²SCAN+rVV10": {"on_each_member's_sign": {"agree": 4, "disagree": 0}, "on_each_pair's_order": {"agree": 6, "disagree": 0}, "mean_difference": 0.258, "mean_absolute_difference_as_percent_of_the_mean_size": 9.5, "mean_absolute_difference_in_changes_between_members_as_percent_of_their_mean_size": 11.2}}}, {"quantity": "the atom's binding energy in the deepest minimum that was found at the opening with the sheet's atoms in their places, from the free atom (positive where it binds), in eV", "methods_and_checks": ["Plane-wave PAW DFT in our DFT code, on a neutral, free-standing sheet. r²SCAN+rVV10 (in TaS₂ and NbS₂, rev-vdW-DF2) relaxed the minima and paths, which the learned potential PET-MAD-S 1.6 proposed, and the other functionals are single points at its structures. The barriers are unchecked, as we found no measured one for a metal's passage through a known opening. Against related measurements, mostly on supported sheets or bulk crystals, r²SCAN+rVV10 missed two of our marks. Taking a top under the free atom's energy plus 0.3 eV as passable, it gave 4 of 5 reported outcomes (3 of them inferred with DFT's help), but not the only one that was blocked, Au at bilayer silica. For K on graphene it gave a binding 46% (0.46 eV) stronger, and a height just over 7% lower, than those on graphite, against marks of 25% and 7%. It met our marks on 6 bond lengths in graphene's holes (1.2% off on average; 4 are EXAFS fits of N-doped carbon powders) and on adatoms' sites and magnetism (5 of 6 right, but not Co's site). The search can miss a lower path or minimum. A second one, with other random starts and twice the effort, moved 5 of 58 random cases' barriers by over 0.1 eV: one down by 0.4 eV (53%), and four up by 8 to 14%. Another learned potential led DFT to a barrier over 0.1 eV lower in 2 of 27 (by 4 to 5%), and to such a deeper minimum in 1 of 28 (by 7% of its binding). Cells about twice as large moved 10 barriers by 0.05 eV on average (1.5% of their mean, but 45% of the smallest), and their binding energies by up to 7%, though the cases that depend most on the k-mesh weren't among them. In 4 cases VASP, on the same structures, differed by up to 0.02 eV in the barrier (at most 8%) and up to 0.13 eV in the binding energy (29% of that one)."], "members": [{"member": "0%", "r²SCAN+rVV10": 5.43, "HSE06+rVV10": 5.42, "rev-vdW-DF2": 5.62, "RPBE": 4.39}, {"member": "2%", "r²SCAN+rVV10": 5.72, "HSE06+rVV10": 5.67, "rev-vdW-DF2": 5.91, "RPBE": 4.68}, {"member": "4%", "r²SCAN+rVV10": 5.99, "HSE06+rVV10": 5.9, "rev-vdW-DF2": 6.17, "RPBE": 4.94}, {"member": "6%", "r²SCAN+rVV10": 6.02, "HSE06+rVV10": 5.48, "rev-vdW-DF2": 6.65, "RPBE": 5.43}], "agreement": {"margin": 0.1, "all methods": {"on_each_member's_sign": {"agree": 4, "disagree": 0}, "on_each_pair's_order": {"agree": 3, "disagree": 2, "too_close_to_tell": 1}}, "HSE06+rVV10 against r²SCAN+rVV10": {"on_each_member's_sign": {"agree": 4, "disagree": 0}, "on_each_pair's_order": {"agree": 3, "disagree": 1, "too_close_to_tell": 2}, "mean_difference": -0.172, "mean_absolute_difference_as_percent_of_the_mean_size": 3.0, "mean_absolute_difference_in_changes_between_members_as_percent_of_their_mean_size": 79.9}, "rev-vdW-DF2 against r²SCAN+rVV10": {"on_each_member's_sign": {"agree": 4, "disagree": 0}, "on_each_pair's_order": {"agree": 5, "disagree": 0, "too_close_to_tell": 1}, "mean_difference": 0.298, "mean_absolute_difference_as_percent_of_the_mean_size": 5.1, "mean_absolute_difference_in_changes_between_members_as_percent_of_their_mean_size": 66.2}, "RPBE against r²SCAN+rVV10": {"on_each_member's_sign": {"agree": 4, "disagree": 0}, "on_each_pair's_order": {"agree": 5, "disagree": 0, "too_close_to_tell": 1}, "mean_difference": -0.93, "mean_absolute_difference_as_percent_of_the_mean_size": 16.1, "mean_absolute_difference_in_changes_between_members_as_percent_of_their_mean_size": 67.6}}}]}